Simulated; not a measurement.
{"formula": "Mn5TiO12", "space_group": "C2/m", "property": "effective masses", "method": {"name": "r²SCAN+U+rVV10 without spin–orbit coupling or phonons, as the bare bands' conductivity masses, averaged over each edge's carriers at 300 K", "program": "The DFT code and BoltzTraP2 26.3.1"}, "notes": ["The layers lie in the ab plane.", "A carrier's mass is the harmonic mean over directions.", "The distance to the next band is the least at one k-point, among the states within 0.1 eV of the edge.", "A density-of-states mass is that of one band with both spins which would hold as many carriers.", "The moments are held in their order, which a real crystal may have lost at 300 K. Another order, even of nearly the same energy, can halve or double a heavy mass.", "The calculated cell is nearly 3 copies of a smaller one. That folds the bands, so the next band can be the same one, brought from another wavevector.", "These masses can depend strongly on the U, and with the same U two codes differed by a quarter in one of our tests. Real carriers in such a crystal may hop as small polarons, which are left out.", "The remaining notes are on the crystal's structure and ground state.", "In our tests on oxides, the gap in r²SCAN with a U missed measured ones by 0.5 eV on average, and was about as often too wide as too narrow.", "r²SCAN+U+rVV10 can choose the wrong magnetic order, or give one to a crystal that really has none."], "caution": "Some of these results are doubtful; see the notes after them.", "structure": {"cell": {"a": 4.995, "b": 8.651, "c": 8.984, "beta": 100.67}, "sites": [["Mn", "2a", 0, 0, 0], ["Mn", "4g", 0, 0.3332, 0], ["Mn", "4h", 0, 0.1667, 0.5], ["Ti", "2d", 0, 0.5, 0.5], ["O", "4i", 0.1945, 0, 0.6085], ["O", "4i", 0.3689, 0, 0.1065], ["O", "8j", 0.1313, 0.1667, 0.8939], ["O", "8j", 0.2069, 0.3292, 0.6085]], "relaxed_in": "r²SCAN+U+rVV10 (U = 1.7 eV on Mn and 1.4 eV on Ti)", "starting_structure": "a calculated one from the Alexandria database"}, "values": {"electron_mass_mₑ": 1.5, "electron_masses_by_direction_mₑ": {"at 9° from a": 1.2, "along b": 1.2, "at 9° from the normal to the ab plane": 3.2}, "electron_mass_within_layers_mₑ": 1.2, "electron_density_of_states_mass_mₑ": 1.6, "effective_density_of_conduction_states_at_300_K_per_cm3": 4.9e+19, "distance_to_the_next_conduction_band_of_its_spin_eV": 0.12, "distance_to_the_conduction_bottom_of_the_other_spin_eV": 0.68, "hole_mass_mₑ": 4.3, "hole_masses_by_direction_mₑ": {"along b": 3.6, "along a": 3.6, "normal to the ab plane": 6.5}, "hole_mass_within_layers_mₑ": 3.6, "hole_density_of_states_mass_mₑ": 10, "effective_density_of_valence_states_at_300_K_per_cm3": 8.3e+20, "distance_to_the_next_valence_band_of_its_spin_eV": 0.03, "distance_to_the_valence_top_of_the_other_spin_eV": 0.13}, "ground_state": {"method": "r²SCAN+U+rVV10", "program": "dft", "energy_above_hull_meV_per_atom": 104, "magnetic_order": "ferromagnetic"}, "notes_on_the_results": {"on_the_method": {"known_error": "We have no test on magnets or on bands as narrow as its holes', whose masses depend strongly on the functional and the U, and whose real carriers often hop as small polarons."}}, "run_times": {"this_property": ["r²SCAN+U+rVV10 single point with band energies, 6 runs (18 atoms, 240 k-points, spin-polarised): from 18 s (bands at 2 k-points) to 46 s (bands at 320 k-points) on 16 vCPUs (AMD EPYC), summing to 3.5 min.", "BoltzTraP2, band interpolation and Boltzmann transport (18 atoms, 10 bands, 607 irreducible k-points): 16 s on 4 vCPUs (AMD EPYC).", "Together these used 57 vCPU-minutes."]}}